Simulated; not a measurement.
{"formula": "MnCu7", "space_group": "Fm-3m", "property": "surface energy and work function", "of": {"face": "(1 0 0)", "terminations": ["4 Cu, with MnCu3 at 1.82 Å beneath it as cut", "MnCu3, with 4 Cu at 1.82 Å beneath it as cut"]}, "method": {"name": "r²SCAN on a slab", "program": "dft", "known_error": "In our r²SCAN tests on four faces of Fe and Ni, work functions were 0.25 to 1.0 eV too low, and Fe's mean surface energy matched measurement; other magnets' are untested."}, "notes": ["The slab was started in the crystal's magnetic order, and no other was tried at the face.", "The surface stress is rough: in our test on one face of a metal, it went from 0.8 to 1.9 N/m with the mesh and the thickness.", "The moments are sizes, for each element's outermost atoms, however deep those lie. Each is within a sphere whose radius is about 0.4 of its atom's shortest bond, so a change in that bond at the face changes the value by that alone.", "The cut breaks 45.9 Cu–Cu (2.57 Å) and 15.3 Mn–Cu (2.57 Å) bonds per nm², for the two new faces together.", "The slab's two sides differ, so its energy and stress are their means, and any pair of numbers is in the order of the terminations.", "The slab is bare and stoichiometric. A learned potential (PET-OMat) chose its cut and starting positions, from which r²SCAN relaxed it, with its middle held. A reconstruction may have been missed, and no other thickness was tried.", "The remaining notes are on the crystal's structure and ground state.", "r²SCAN can give a metal moments that are too large, or that the real one lacks, and can choose the wrong order."], "caution": "The crystal's structure or ground state is in some doubt; see the notes after the results.", "values": {"mean_surface_energy_J_per_m2": 1.66, "work_function_eV": [4.49, 4.2], "mean_tensile_surface_stress_averaged_over_directions_N_per_m": 1.3, "outer_atoms_move_out_from_slab_middle_A": [{"Cu": -0.06}, {"Mn": 0.18, "Cu": -0.13}], "moment_within_spheres_of_topmost_atoms_μB": [{"Mn": 3.85}, {"Mn": 4.22}], "their_moment_within_spheres_in_the_crystal_μB": [{"Mn": 3.89}, {"Mn": 3.89}]}, "structure": {"cell": {"a": 7.248}, "sites": [["Mn", "4a", 0, 0, 0], ["Cu", "4b", 0.5, 0.5, 0.5], ["Cu", "24d", 0, 0.25, 0.25]], "relaxed_in": "r²SCAN", "starting_structure": "an ordered model of a disordered alloy, made by putting other elements into a structure from the Materials Project or the Crystallography Open Database and relaxing it with the learned potential PET-OMat", "slab": {"atoms": 32, "thickness_A": 14.6, "surface_cell": {"a": 5.11, "b": 5.11, "gamma": 90.0}}}, "ground_state": {"method": "r²SCAN", "program": "dft", "energy_above_hull_meV_per_atom": 37, "magnetic_order": "antiferromagnetic"}, "notes_on_the_results": {"notes": ["The remaining notes are on the crystal's structure and ground state.", "In its magnetic order, a distortion strains the crystal by up to 0.5%, which is averaged out in the structure that is given."]}, "run_times": {"this_property": ["The learned potential PET-OMat, first guess at the structure, which DFT may not use (16 atoms): 10 s on 4 vCPUs (AMD EPYC).", "The learned potential PET-OMat, screening and relaxations of candidate slabs, 3 runs (at most 96 atoms): from 29 s (1 face) to 78 s (6 faces) on 16 vCPUs, summing to 2.3 min.", "r²SCAN relaxation in a fixed cell, 4 runs (spin-polarised, cell with vacuum, 4 steps): from 67 s (32 atoms, 64 k-points) to 4.4 min (48 atoms, 40 k-points) on 16 vCPUs (AMD EPYC), summing to 9.5 min.", "r²SCAN single point, 5 runs (spin-polarised): from 64 s (16 atoms, 1,144 k-points) to 4.7 min (48 atoms, 77 k-points, cell with vacuum) on 16 vCPUs, summing to 11 min.", "r²SCAN single point (16 atoms, 1,232 k-points, spin-polarised): 6 s on one H100 GPU.", "r²SCAN single point (16 atoms, 1,089 k-points, spin-polarised): 3.3 min on 4 vCPUs (Intel Xeon Platinum 8375C).", "Together these used 6.3 vCPU-hours and 6 s of an H100.", "These runs were for 4 cuts of its faces together."]}}